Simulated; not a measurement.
{"formula": "CdZn2S3", "space_group": "Cc", "property": "point defect", "of": {"defect": "S vacancy", "site": ["S", "4a", 0.1357, 0.2625, 0.8717]}, "method": {"name": "DD-RSH-CAM supercell at one k-point, with the atoms held where r²SCAN left them after a search in PBEsol, and corrected for its size", "program": "VASP 6.6.1, with our DFT code for the band gap and the permittivities, and pydefect 0.10.1 for the correction", "known_error": "Seven anion vacancies' levels were 0.2 eV from measured ones on average."}, "notes": ["Charges from +2 to 0 were calculated, in a supercell of 48 atoms whose images lie 10.3 Å apart. There, at one mean-value k-point, away from Γ, VASP relaxed nine defect structures with PBEsol, and then, with r²SCAN, the best at each charge that the defect held. A relaxation stops, often at its first step in the second functional, once it is predicted to gain under 4 meV more in the first or 8 meV in the second, and that gain is counted. One that runs out of steps may have up to 50 meV left. The size correction (after Kumagai and Oba) uses a static permittivity of 8.8 to 8.9 by axis. Of three sites it is on the one that is lowest at a charge of +2, by 0.05 and 0.05 eV in PBEsol. Its other charges were started only there, and on another site its levels may differ.", "The remaining notes are on the crystal's structure and ground state.", "The gap in r²SCAN is typically 20 to 30% too narrow, by our tests."], "caution": "Some of these results are doubtful; see the notes after them.", "values": {"host_band_gap_eV": 3.47, "stable_charges": [2, 0], "further_charges_may_be_stable": true, "transition_levels": [{"charges": "+2/0", "above_valence_band_eV": 1.94, "below_conduction_band_eV": 1.53}]}, "structure": {"cell": {"a": 6.787, "b": 11.804, "c": 6.76, "beta": 109.08}, "sites": [["Cd", "4a", 0, 0.0869, 0], ["Zn", "4a", 0.0004, 0.417, 0.0028], ["Zn", "4a", 0.0017, 0.2547, 0.5038], ["S", "4a", 0.1053, 0.4185, 0.3696], ["S", "4a", 0.1357, 0.2625, 0.8717], ["S", "4a", 0.1386, 0.0947, 0.3946]], "relaxed_in": "r²SCAN", "starting_structure": "a calculated one from the Alexandria database"}, "ground_state": {"method": "r²SCAN", "program": "our DFT code", "energy_above_hull_meV_per_atom": 10, "magnetic_order": "none"}, "notes_on_the_results": {"notes": ["VASP then ran DD-RSH-CAM on three of the defect's structures and on the perfect cell, with the atoms held. Those are the states that were stable in r²SCAN or might become so, and the hybrid hasn't tested any other charge. The valence-band top is the perfect cell's highest level, moved by r²SCAN's step from its k-point to the true top, and the gap of 3.5 eV is DD-RSH-CAM's by our DFT code. DD-RSH-CAM's share of exact exchange falls from 100% at short range to 18% at long range, which is the inverse of the crystal's electronic permittivity, and is half way between at 0.4 Å.", "As the Fermi level rises through the gap, the defect's charge seems to go from +2 to 0. (+2/0) lies 1.94 eV above the valence-band top and 1.53 eV below the conduction-band bottom. It takes more than one electron at once (negative U), and there the charge +1 lies 0.27 eV higher. No negative state was found to be stable in the gap.", "Counting from the valence-band top, the study from r²SCAN's energies, in HSE06's gap of 2.8 eV, has (+2/0) at 1.51 eV. That puts (+2/0) 1.31 eV below HSE06's conduction-band bottom.", "At a charge of +2, its 3 nearest Zn (at first 2.35 Å away) move about 0.65 Å outwards, and its nearest Cd (at first 2.53 Å away) moves about 0.55 Å outwards. At a charge of 0, its 3 nearest Zn (at first 2.35 Å away) move by up to 0.4 Å outwards and 0.3 Å inwards, and its nearest Cd (at first 2.53 Å away) moves about 0.95 Å inwards.", "No run was made at a negative charge, since the search stops where PBEsol shows no level of the defect's own for more electrons, so such a state isn't ruled out.", "The study in r²SCAN has these doubts, which the hybrid hasn't tested. A separate search, for the crystal's doping limits or its neutral vacancies, which our DFT code relaxed from a learned potential's guesses, found this defect lower, with a formation energy at the valence-band top of 1.45 eV at a charge of 0, 4.39 eV at −1 and 7.30 eV at −2, though perhaps on another site. So a stable charge or a level may be missing or wrong here."]}, "run_times": {"this_property": ["Our DFT code, r²SCAN DFPT permittivity and Born charges with their ground state (12 atoms, 4×4×4 k-mesh, further k-points of its own for the field's response): 38 s on 16 vCPUs (AMD EPYC).", "Our DFT code, RPA@r²SCAN dielectric matrix at one q-point with its ground state (12 atoms, 3 k-points, 1,068 empty bands, 150 eV screening cutoff): 36 s on 16 vCPUs (AMD EPYC).", "Our DFT code, DD-RSH-CAM single point (12 atoms, 36 k-points): 40 s on 16 vCPUs (AMD EPYC).", "Our DFT code, r²SCAN single point (12 atoms, 36 k-points): 7 s on 4 vCPUs (AMD EPYC 9R45).", "Our DFT code, HSE06 single point (12 atoms, 36 k-points): 59 s on 16 vCPUs (AMD EPYC).", "Our DFT code, r²SCAN single point with band energies (12 atoms, 80 k-points, bands at 4 k-points): 21 s on 4 vCPUs (AMD EPYC).", "Our DFT code, r²SCAN DFPT Γ-point phonons, permittivity and Born charges with their ground state (12 atoms, 4×4×4 k-mesh, further k-points of its own for the field's response): 87 s on 16 vCPUs (AMD EPYC).", "pydefect, finite-size charge corrections, 10 runs: 2 to 3 s each on 4 vCPUs, summing to 22 s.", "Its runs, timed or not, include those on the perfect crystal, and the semilocal search for the defect's structures."]}}